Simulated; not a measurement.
{"formula": "SrV(AsO4)2", "space_group": "C2/m", "property": "surface energy and band edges", "of": {"face": "(1 1 -1)", "terminations": ["O, with Sr at 0.20 Å beneath it as cut", "O, with As at 0.15 Å, O at 0.32 Å and O at 0.62 Å beneath it as cut"]}, "method": {"name": "r²SCAN+U (U = 1 eV on V) on a slab, with HSE06 for the band edges that are marked so", "program": "dft", "known_error": "Magnets with a gap are untested, and on ten faces of other crystals ionisation energies were on average 0.8 eV too low in r²SCAN and 0.4 eV off in HSE06, and up to 1.7 and 1.1 too low. No slab in those tests had a U."}, "notes": ["The slab was started in the crystal's magnetic order, and no other was tried at the face.", "The band edges are the crystal's own, and leave out the face's states in the gap, which either side may hold.", "The moments are sizes, for each element's outermost atoms, however deep those lie. Each is within a sphere whose radius is about 0.4 of its atom's shortest bond, so a change in that bond at the face changes the value by that alone.", "The cut breaks 4.8 Sr–O (2.56 to 2.62 Å), 2.4 As–O (1.70 Å) and 2.4 V–O (1.97 Å) bonds per nm², besides 4.8 Sr–O (3.19 Å) contacts, for the two new faces together.", "The slab's two sides differ, so its energy and stress are their means, and any pair of numbers is in the order of the terminations.", "The slab is bare and stoichiometric. A learned potential (PET-OMat) chose its cut and starting positions, from which r²SCAN+U relaxed it, with its middle held. A reconstruction may have been missed.", "The remaining notes are on the crystal's structure and ground state.", "r²SCAN+U can choose the wrong magnetic order, or give one to a crystal that really has none.", "A U can give moments to a compound with one d electron that really has none, as it does the metal SrVO₃, and VO₂, whose ions really pair."], "caution": "Some of these results are doubtful; see the notes after them.", "structure": {"cell": {"a": 8.063, "b": 5.452, "c": 7.413, "beta": 94.12}, "sites": [["Sr", "2a", 0, 0, 0], ["V", "2c", 0, 0, 0.5], ["As", "4i", 0.3719, 0, 0.713], ["O", "4i", 0.2291, 0, 0.5327], ["O", "4i", 0.3031, 0, 0.9177], ["O", "8j", -0.0104, 0.2435, 0.6944]], "relaxed_in": "r²SCAN+U (U = 1 eV on V)", "starting_structure": "a calculated one from the Open Quantum Materials Database", "slab": {"atoms": 72, "thickness_A": 23.5, "surface_cell": {"a": 4.87, "b": 8.62, "gamma": 80.8}}}, "values": {"mean_surface_energy_J_per_m2": 0.62, "ionisation_energy_eV": [5.92, 7.34], "electron_affinity_eV": [4.41, 5.84], "ionisation_energy_hse06_eV": [7.08, 8.46], "electron_affinity_hse06_eV": [3.96, 5.34], "filled_surface_states_above_valence_top_eV": 0.14, "mean_tensile_surface_stress_averaged_over_directions_N_per_m": 0.7, "outer_atoms_move_out_from_slab_middle_A": [{"O": 0.02}, {"O": 0.44}], "moment_within_spheres_of_topmost_atoms_μB": [{"V": 0.0}, {"V": 0.0}], "their_moment_within_spheres_in_the_crystal_μB": [{"V": 0.8}, {"V": 0.8}]}, "ground_state": {"method": "r²SCAN+U", "program": "dft", "energy_above_hull_meV_per_atom": 30, "magnetic_order": "antiferromagnetic"}, "notes_on_the_results": {"notes": ["Relaxing moves O atoms by up to 1.5 Å, so the values are of a face that has rearranged, and may no longer end as it was cut.", "In HSE06 the crystal and the slab may have their open shells in different states, so its band edges are less sure.", "In the slab's middle, the orbitals that have a U started from the crystal's own filling. Near its faces they went on from a thinner slab's, which had started from that too. The free atoms were slightly shaken. Some or all of the outer V ions ended in another filling than the crystal's. The outer ions' other fillings weren't searched, and one may lie lower."]}, "run_times": {"this_property": ["The learned potential PET-OMat, first guess at the structure, which DFT may not use (24 atoms): 10 s on 4 vCPUs (AMD EPYC).", "The learned potential PET-OMat, screening and relaxations of candidate slabs, 4 runs: from 4.7 min (at most 96 atoms, 1 face) to 17 min (at most 96 atoms, 12 faces) on 16 vCPUs, summing to 39 min.", "r²SCAN+U relaxation in a fixed cell, 9 runs (spin-polarised): from 39 s (24 atoms, 60 k-points, 6 steps) to 5.8 min (72 atoms, 8 k-points, cell with vacuum, 7 steps) on 16 vCPUs, summing to 25 min.", "r²SCAN+U single point, 13 runs (spin-polarised): from 10 s (24 atoms, 40 k-points) to 2.8 min (72 atoms, 15 k-points, cell with vacuum) on 16 vCPUs, summing to 16 min.", "r²SCAN+U single point with band energies, 4 runs (spin-polarised): from 15 s (24 atoms, 45 k-points, bands at 1 k-point) to 13 min (144 atoms, 4 k-points, bands at 14 k-points, cell with vacuum) on 16 vCPUs, summing to 20 min.", "HSE06 single point with band energies (24 atoms, 45 k-points, bands at 4 k-points, spin-polarised): 85 s on 16 vCPUs (AMD EPYC).", "HSE06 single point, out of memory (96 atoms, 4 k-points, spin-polarised, cell with vacuum): 13 s on 16 vCPUs (AMD EPYC).", "HSE06 single point, 2 runs (48 atoms, 6 k-points, spin-polarised, cell with vacuum): 60 to 61 min each on 16 vCPUs.", "Together these used 60 vCPU-hours.", "These runs were for 3 cuts of its faces together."]}}